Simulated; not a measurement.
{"material": "amorphous Sn₀.₆Hf₀.₄O₁.₄₅N₀.₃₆ on GaN", "family": "amorphous insulators on GaN and silicon carbide", "design": {"channel": "GaN", "host": "Sn", "guest": "Hf", "share": 0.4, "nitrogen": 0.2}, "what": "one cell of amorphous Sn₀.₆Hf₀.₄O₁.₄₅N₀.₃₆", "formula": "Hf15Sn23N14O55", "method": "Quenched from the melt with the learned potential PET-MAD, which also gave the vibrations, and relaxed with its cell in r²SCAN (our DFT code). The gap with vibrations is from one snapshot, so its difference from the gap at rest is noisy. A gap is at Γ. It passes over one filled level for every 20 anions, and up to as many empty ones that are spread over fewer than ten atoms. The optical permittivity is from r²SCAN in VASP.", "check_against_measurements": {"summary": "Barriers for holes were compared with 18 photoemission values from three groups, mostly of simple oxides on GaN. A change of insulator within one group's values was 0.63 eV off, against 1.03 eV for predicting no change, but among the metal oxides alone it was hardly better than predicting no change. Barriers for electrons failed the same check (1.6 eV off, no better than no change), and oxynitrides, the interface's own dipole and the other properties are unchecked.", "properties": {"barrier for holes": {"bar": "missed, with an error in a change of 0.63 eV, where 0.5 was allowed and predicting no change gives 1.03", "least_change_taken_as_resolved": "0.65 eV"}}, "failed": {"barrier for electrons": "an error in a change of 1.63 eV, against a bar of 0.50 and 1.60 for predicting no change"}}, "caveats": ["By our own rule, a cell is partly crystallised if its cations' strongest Bragg peak is over half a perfect crystal's. Glassy ones have 0.15 to 0.4 of it, and some lie between.", "The hybrid's gaps of these glasses can miss those of real films by about 2 eV either way. Silica's is 9.9 eV against a measured 8.9 (Afanas'ev and Stesmans, 2000), and MgO's barriers on GaN are 2.3 eV for holes and 0.1 for electrons, against a measured 1.2 and 2.8 (Supardan and colleagues, 2019)."], "caution": "Some of these results are doubtful; see the notes after them.", "quench_ps": 13.8, "partly_crystallised": false, "density_g_cm3": 7.264, "optical_permittivity_zz": 4.946, "gap_ev": {"r2scan": 1.839, "hse06": 2.594, "dielectric_dependent_pbe0": 2.967, "dielectric_dependent_pbe0_with_vibrations": 2.809}, "cations": {"Hf": {"anions_around": 6.533, "median_bond_angstrom": 2.139}, "Sn": {"anions_around": 5.174, "median_bond_angstrom": 2.091}}, "largest_force_left_ev_angstrom": 0.045, "structure_from_learned_potential": {"lattice_angstrom": [[11.402, 0.0, 0.0], [0.0, 11.402, 0.0], [0.0, 0.0, 11.402]], "sites_fractional": [["Sn", 0.9438, 0.2612, 0.8395], ["Sn", 0.9493, 0.0233, 0.5799], ["Hf", 0.5257, 0.8586, 0.1098], ["O", 0.1598, 0.5818, 0.6647], ["O", 0.835, 0.9003, 0.6735], ["Sn", 0.1247, 0.2281, 0.0962], ["O", 0.7385, 0.4502, 0.0868], ["Sn", 0.2202, 0.2737, 0.5624], ["N", 0.3659, 0.5782, 0.2324], ["O", 0.4626, 0.0129, 0.0305], ["O", 0.4265, 0.3228, 0.2], ["Sn", 0.817, 0.7849, 0.0347], ["O", 0.602, 0.5285, 0.2387], ["Sn", 0.2685, 0.5046, 0.7981], ["N", 0.9594, 0.2084, 0.1825], ["O", 0.1653, 0.3674, 0.7047], ["O", 0.6624, 0.9284, 0.9483], ["O", 0.5062, 0.1527, 0.8073], ["O", 0.5493, 0.7859, 0.7307], ["Sn", 0.8288, 0.6489, 0.5013], ["O", 0.5397, 0.7567, 0.5006], ["Hf", 0.066, 0.5315, 0.0329], ["N", 0.9077, 0.6266, 0.0122], ["N", 0.8947, 0.4086, 0.7462], ["O", 0.9159, 0.11, 0.7478], ["Sn", 0.7005, 0.1959, 0.3648], ["Sn", 0.5586, 0.4147, 0.1113], ["Sn", 0.5134, 0.3308, 0.8356], ["O", 0.3286, 0.3437, 0.4439], ["Hf", 0.5013, 0.1571, 0.1546], ["Hf", 0.2872, 0.4187, 0.2635], ["O", 0.2017, 0.1144, 0.4946], ["O", 0.4531, 0.0295, 0.5629], ["N", 0.4292, 0.5666, 0.7472], ["O", 0.7403, 0.6893, 0.6509], ["O", 0.109, 0.9181, 0.6254], ["Hf", 0.7789, 0.4986, 0.2777], ["O", 0.6412, 0.4521, 0.8506], ["O", 0.954, 0.462, 0.2233], ["Sn", 0.0211, 0.4573, 0.6325], ["Hf", 0.5086, 0.6387, 0.3429], ["O", 0.9499, 0.5202, 0.4789], ["O", 0.9628, 0.6942, 0.6299], ["O", 0.6464, 0.9978, 0.7189], ["Hf", 0.1304, 0.7435, 0.5872], ["Hf", 0.046, 0.6112, 0.3093], ["O", 0.5059, 0.3134, 0.6466], ["Hf", 0.5555, 0.6284, 0.8662], ["O", 0.1089, 0.7244, 0.4231], ["N", 0.9348, 0.3739, 0.9875], ["Hf", 0.4744, 0.9796, 0.3792], ["O", 0.6991, 0.1832, 0.5387], ["O", 0.8243, 0.3384, 0.3611], ["O", 0.3315, 0.8287, 0.1285], ["O", 0.5969, 0.9975, 0.2132], ["Sn", 0.4362, 0.6808, 0.6169], ["Sn", 0.2824, 0.9843, 0.0589], ["O", 0.0514, 0.313, 0.5135], ["O", 0.3018, 0.7918, 0.6134], ["O", 0.7858, 0.8116, 0.4508], ["N", 0.3326, 0.9509, 0.7958], ["O", 0.306, 0.9366, 0.4254], ["O", 0.1281, 0.0362, 0.1412], ["Sn", 0.2069, 0.0576, 0.329], ["O", 0.8066, 0.0539, 0.3248], ["Sn", 0.7955, 0.0087, 0.8422], ["Hf", 0.2785, 0.9841, 0.6037], ["N", 0.9538, 0.6155, 0.8918], ["O", 0.5137, 0.8106, 0.2883], ["O", 0.1149, 0.6437, 0.158], ["O", 0.0526, 0.9844, 0.3579], ["O", 0.8113, 0.1674, 0.938], ["Sn", 0.3389, 0.6518, 0.0632], ["O", 0.2726, 0.1534, 0.6857], ["Hf", 0.0077, 0.3349, 0.3373], ["Hf", 0.6685, 0.8535, 0.5948], ["O", 0.6362, 0.9592, 0.448], ["Hf", 0.7265, 0.8919, 0.3005], ["N", 0.6672, 0.2472, 0.1935], ["Sn", 0.5642, 0.1412, 0.6404], ["O", 0.7282, 0.6701, 0.8898], ["N", 0.2683, 0.0037, 0.8703], ["N", 0.3423, 0.3558, 0.8684], ["O", 0.5476, 0.2716, 0.0062], ["Sn", 0.8724, 0.7438, 0.7743], ["O", 0.6852, 0.7772, 0.1519], ["O", 0.358, 0.0486, 0.2323], ["Sn", 0.8148, 0.273, 0.0879], ["O", 0.5197, 0.1518, 0.3508], ["O", 0.8701, 0.6496, 0.3065], ["O", 0.8708, 0.8911, 0.1783], ["N", 0.8984, 0.8727, 0.9023], ["Sn", 0.5119, 0.9212, 0.8512], ["O", 0.1378, 0.4637, 0.3522], ["N", 0.4792, 0.7598, 0.9648], ["Hf", 0.8153, 0.4948, 0.9075], ["O", 0.2895, 0.1696, 0.0442], ["O", 0.1653, 0.2333, 0.2839], ["Sn", 0.9573, 0.0329, 0.2247], ["O", 0.4297, 0.5588, 0.4807], ["O", 0.6919, 0.5677, 0.4234], ["N", 0.214, 0.5934, 0.9449], ["Sn", 0.2711, 0.1957, 0.8581], ["O", 0.4833, 0.534, 0.0051], ["O", 0.1757, 0.3975, 0.1178], ["Sn", 0.5087, 0.3826, 0.476], ["O", 0.1001, 0.2072, 0.915]]}, "structure_after_r2scan": {"lattice_angstrom": [[11.558, -0.173, -0.179], [-0.173, 11.17, 0.194], [-0.179, 0.194, 11.489]], "sites_fractional": [["Sn", 0.9328, 0.2677, 0.8482], ["Sn", 0.9515, 0.0511, 0.5972], ["Hf", 0.5256, 0.8804, 0.0798], ["O", 0.1618, 0.5778, 0.6589], ["O", 0.84, 0.9058, 0.6274], ["Sn", 0.1074, 0.2576, 0.0823], ["O", 0.7371, 0.4523, 0.0537], ["Sn", 0.2634, 0.2786, 0.5786], ["N", 0.3759, 0.5813, 0.2213], ["O", 0.4307, 0.033, 0.038], ["O", 0.4337, 0.3285, 0.2031], ["Sn", 0.816, 0.7902, 0.0265], ["O", 0.6223, 0.5369, 0.2608], ["Sn", 0.2796, 0.497, 0.7993], ["N", 0.9658, 0.2001, 0.1728], ["O", 0.1882, 0.3612, 0.7154], ["O", 0.6194, 0.9509, 0.936], ["O", 0.6049, 0.184, 0.799], ["O", 0.552, 0.7709, 0.712], ["Sn", 0.8339, 0.6404, 0.5072], ["O", 0.5054, 0.7873, 0.4812], ["Hf", 0.0721, 0.5525, 0.0176], ["N", 0.9117, 0.6422, 0.999], ["N", 0.9089, 0.418, 0.7472], ["O", 0.8784, 0.1245, 0.7552], ["Sn", 0.7056, 0.1707, 0.3751], ["Sn", 0.5779, 0.4196, 0.1307], ["Sn", 0.5301, 0.3241, 0.8655], ["O", 0.3306, 0.3661, 0.4348], ["Hf", 0.4944, 0.1523, 0.1639], ["Hf", 0.2872, 0.414, 0.261], ["O", 0.2561, 0.1272, 0.4945], ["O", 0.4544, 0.0131, 0.5648], ["N", 0.4306, 0.5571, 0.7346], ["O", 0.7435, 0.695, 0.6469], ["O", 0.1073, 0.9209, 0.6047], ["Hf", 0.7822, 0.4497, 0.3354], ["O", 0.646, 0.4556, 0.8331], ["O", 0.9368, 0.4271, 0.2469], ["Sn", 0.0376, 0.4417, 0.6323], ["Hf", 0.5061, 0.649, 0.3234], ["O", 0.9634, 0.5136, 0.4866], ["O", 0.9622, 0.7049, 0.6253], ["O", 0.6489, 0.9898, 0.7025], ["Hf", 0.1261, 0.7412, 0.5767], ["Hf", 0.0345, 0.5936, 0.3111], ["O", 0.4498, 0.2816, 0.6184], ["Hf", 0.5603, 0.6227, 0.8545], ["O", 0.1039, 0.7181, 0.4137], ["N", 0.9547, 0.3895, 0.9923], ["Hf", 0.4626, 0.9603, 0.3907], ["O", 0.6843, 0.2006, 0.541], ["O", 0.8553, 0.2839, 0.4039], ["O", 0.3452, 0.82, 0.1131], ["O", 0.6156, 0.0184, 0.1784], ["Sn", 0.4302, 0.6794, 0.6042], ["Sn", 0.2627, 0.975, 0.0868], ["O", 0.0887, 0.3056, 0.5258], ["O", 0.2971, 0.7866, 0.6233], ["O", 0.7427, 0.7786, 0.4279], ["N", 0.2298, 0.9169, 0.8187], ["O", 0.2894, 0.9264, 0.4297], ["O", 0.1279, 0.9789, 0.2011], ["Sn", 0.2098, 0.0675, 0.3398], ["O", 0.8105, 0.0422, 0.3209], ["Sn", 0.7479, 0.0458, 0.8527], ["Hf", 0.2767, 0.9786, 0.6133], ["N", 0.9557, 0.6442, 0.8777], ["O", 0.5272, 0.8282, 0.2689], ["O", 0.0965, 0.641, 0.1592], ["O", 0.0399, 0.0888, 0.3807], ["O", 0.8057, 0.1901, 0.9577], ["Sn", 0.3578, 0.6474, 0.0473], ["O", 0.2655, 0.1348, 0.7017], ["Hf", 0.0238, 0.2983, 0.3541], ["Hf", 0.6684, 0.854, 0.5798], ["O", 0.6416, 0.9701, 0.435], ["Hf", 0.7151, 0.8881, 0.2826], ["N", 0.6967, 0.2984, 0.2319], ["Sn", 0.5601, 0.138, 0.6365], ["O", 0.7253, 0.6742, 0.882], ["N", 0.2278, 0.9857, 0.8942], ["N", 0.3589, 0.3384, 0.8751], ["O", 0.5608, 0.2654, 0.0304], ["Sn", 0.8705, 0.7711, 0.7616], ["O", 0.6793, 0.7869, 0.1287], ["O", 0.3572, 0.0418, 0.2435], ["Sn", 0.8308, 0.3041, 0.1054], ["O", 0.5264, 0.1374, 0.3455], ["O", 0.8616, 0.6239, 0.3229], ["O", 0.8716, 0.8842, 0.1816], ["N", 0.8564, 0.9008, 0.8883], ["Sn", 0.4824, 0.9051, 0.8158], ["O", 0.1369, 0.453, 0.3414], ["N", 0.4794, 0.7544, 0.9476], ["Hf", 0.8199, 0.5098, 0.8949], ["O", 0.2496, 0.1622, 0.0585], ["O", 0.1839, 0.2405, 0.2701], ["Sn", 0.9606, 0.0286, 0.2334], ["O", 0.4614, 0.5643, 0.4729], ["O", 0.7234, 0.5034, 0.483], ["N", 0.2264, 0.5962, 0.933], ["Sn", 0.2615, 0.1848, 0.8709], ["O", 0.4989, 0.5243, 0.0036], ["O", 0.182, 0.4162, 0.1061], ["Sn", 0.5124, 0.3778, 0.4663], ["O", 0.0908, 0.2126, 0.906]]}, "notes_on_the_results": {"known_limit": "Against 12 measured cases on GaN and SiC, ten of this method's conduction edges were within about 0.8 eV, as often high as low. MgO's was about 3 eV too low, and that of an oxide of Al and Ti 1.5 eV too high. So a change in the barrier for electrons between insulators was no better than predicting none. "}, "run_times": ["r²SCAN and HSE06 on the channel's crystal in our DFT code (4 atoms): 11 s on 16 vCPUs (Intel Xeon).", "melt, quench and vibrations of the glass with PET-MAD, 6 runs (107 atoms): 2,401 to 2,571 s each on 4 vCPUs (AMD EPYC).", "r²SCAN relaxation of the glass in our DFT code, 6 runs (107 atoms): 187 to 703 s each on 16 vCPUs (Intel Xeon).", "levels of the glass in our DFT code, once with HSE06 and twice with dielectric-dependent PBE0, 6 runs (107 atoms): 375 to 945 s each on 16 vCPUs (AMD EPYC, Intel Xeon).", "melt and quench of the insulator on the channel with PET-MAD, 10 runs (289 atoms): 753 to 5,205 s each on 16 vCPUs (AMD EPYC, Intel Xeon).", "r²SCAN relaxation of the stack in our DFT code, 10 runs (379 atoms): 431 to 2,331 s each on 16 vCPUs (AMD EPYC, Intel Xeon)."]}